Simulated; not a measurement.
{"formula": "SrPdSbO6", "space_group": "P312", "property": "Mössbauer parameters", "of": {"nucleus": "121Sb"}, "method": {"name": "r²SCAN", "program": "dft", "known_error": "In our tests its isomer shifts missed 16 measured ones by 0.5 mm/s on average, and its quadrupole couplings missed 83 measured ones of various elements, three of them Sb's, by 10% in the median."}, "notes": ["The parameters are for atoms at rest. Velocities are for the γ ray of 37.13 keV. The coupling is eQVzz, for the ground level's tabulated quadrupole moment Q of −543 mb (Stone, IAEA, INDC(NDS)-0833, 2021).", "The hyperfine field rests on the calculated magnetic order, leaves out its orbital and dipolar parts, and isn't given as a value. At Sb in Pd₂MnSb it was 15% too large (Phys. Rev. C 13, OSTI 7362589).", "The isomer shift is against InSb, from the density at the nucleus by a straight line that is fitted to the measured shifts of 16 sites. In our tests that line put InSb itself at +0.47 mm/s, and not at zero. How well it ranks similar crystals hasn't been tested.", "Spin–orbit coupling is left out, which can move the gradients at and beside Sb. In our tests it moved some heavy elements' by next to nothing, and Bi's in Bi₂Se₃ by over half.", "The gradients are those of the magnetic state, whose order, uneven filling of the orbitals or slight distortion can give a site a gradient or an asymmetry that the structure's symmetry forbids.", "The remaining notes are on the crystal's structure and ground state.", "Without a U, r²SCAN can turn an insulating oxide or halide with moments into a metal.", "r²SCAN can give a metal moments that are too large, or that the real one lacks, and can choose the wrong order."], "caution": "The crystal's structure or ground state is in some doubt; see the notes after the results.", "structure": {"cell": {"a": 5.23, "c": 5.416}, "sites": [["Sr", "1a", 0, 0, 0], ["Pd", "1d", "1/3", "2/3", 0.5], ["Sb", "1f", "2/3", "1/3", 0.5], ["O", "6l", 0.0021, 0.3729, 0.7029]], "relaxed_in": "r²SCAN", "starting_structure": "a calculated one from the Alexandria database"}, "values": {"sites": {"Sb": {"isomer_shift_mm_per_s": 7.3, "quadrupole_coupling_mm_per_s": -2.32, "Vzz_1e21_V_per_m2": 5.29, "asymmetry": 0, "Vzz_axis": "along c", "contact_hyperfine_field_T": null}}}, "ground_state": {"method": "r²SCAN", "program": "dft", "energy_above_hull_meV_per_atom": 94, "magnetic_order": "ferromagnetic"}, "notes_on_the_results": {"notes": ["At Sb the calculation gives a contact hyperfine field of −9.7 T, counted as positive along the crystal's net spin moment.", "By Löwdin's projections, Sb's valence shell holds 1.01 s and 1.75 p electrons, of which the p orbital along the axis of Vzz holds 0.56 electrons, and the two across it 0.60 each on average. These counts move charge from anions to cations, so they compare only between sites with like neighbours, and to about 0.03 electron. In our tests an imbalance of under 0.2 electron followed the gradient poorly. In a few test crystals an s electron was worth about −19 mm/s of shift, and a p electron +1.", "The remaining notes are on the crystal's structure and ground state.", "The Pd ions lie on a symmetry axis and, by a rough count from the net moment, may have their d level partly filled. Uniform strains that split it led to no clearly lower state, but no run started from a Jahn–Teller distortion that alternates from ion to ion. So r²SCAN could have missed a gap that needs such a distortion, or an order of the orbitals or charges."]}, "run_times": {"this_property": ["r²SCAN single point with electric field gradients, 2 runs (9 atoms, spin-polarised): 49 s (12×12×12 k-mesh) and 90 s (3,840 k-points) on 16 vCPUs (AMD EPYC).", "r²SCAN single point (9 atoms, 10×10×10 k-mesh, spin-polarised): 41 s on 16 vCPUs (AMD EPYC).", "Together these used 48 vCPU-minutes."]}}